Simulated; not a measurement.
{"material": "GaN/In₀.₃₇₅Al₀.₆₂₅N on ZnO(0001)", "family": "junctions of wurtzite nitrides and oxides", "design": {"substrate": "ZnO", "face": "0001", "first": "GaN", "second": "In0.375Al0.625N"}, "junction": "GaN/In₀.₃₇₅Al₀.₆₂₅N on ZnO(0001)", "substrate": "ZnO", "face": "0001", "method": "VASP 6.6.1, with our DFT code for larger cells. Each layer is strained to the substrate's lattice and relaxed in r²SCAN+rVV10. Its band edges are HSE06's, plus the shift that spin–orbit coupling gives the valence edge in r²SCAN. A superlattice of the two, relaxed in r²SCAN, lines them up. An alloy's conduction edge is the centre of its lowest unfolded valley. For the second layer, our DFT code then relaxed the small cell and several random ones of 256 atoms in r²SCAN+rVV10, under the same strain, and calculated their levels in HSE06. The random cells' mean edges take the place of the small cell's. They are lined up with that cell by the mean potential at their atoms. The two programs' energies are matched at the small cell's highest filled and lowest empty levels, and our DFT code's unfolded weights are scaled to match VASP's in the small cell. The superlattice, the spin–orbit shift and the structures that are shown are the small cell's.", "check_against_measurements": {"summary": "Against ten measured wurtzite junctions, all with GaN or ZnO as one side, changes in the barrier for holes were worse than predicting none. That comes from ScAlN on GaN, which missed a second-hand value (Jin et al., 2020, as quoted by Lonergan et al., 2026) by 0.79 eV. Our DFT code gives the same barrier within 0.01, and the cause is unchecked. Scandium was left out of these rules after that was seen. The other nine missed by 0.07 on average, where their measured barriers average only 0.11 and none is over 0.25, so they miss the bar too. Of four barriers for electrons, two came out at about half the measured value, and one at over twice it. Larger barriers are unchecked, and the gaps weren't scored.", "properties": {"barrier for electrons": {"bar": "missed, with only four measured junctions against the six needed, which were 0.18 eV off on barriers that average 0.33", "least_change_taken_as_resolved": "0.35 eV"}, "barrier for holes": {"bar": "missed, with an error in a change of 0.25 eV, or 0.09 without one junction with scandium, where predicting no change has 0.17 and the bar is half of that", "least_change_taken_as_resolved": "0.35 eV"}}, "failed": {"barrier for holes, counting one junction with scandium, which was then left out of the family": "an error in a change of 0.25 eV, against a bar of 0.09 and 0.17 for predicting no change"}}, "limits": "The atoms are at rest and the interfaces abrupt. Each layer is taken as coherent and uniform, whether or not it could be grown so. This method's gaps are mostly too small, by up to about 0.3 eV in cubic III–V compounds, 0.5 in cubic II–VI ones and 0.9 in ZnO, so it can close a narrow gap that is really open. On this polar face the layers' polarisation gives them fields. The barriers are the steps at the interfaces, without those. In the second layer, the small cell lines indium up in a chain, which tends to lift and split its top valence levels. That is why the edges are from larger cells. The splitting and the structures that are shown, the superlattice's too, have the chain, and aren't the random alloy's. The random cells' standard errors are only from the scatter between them, and their edges aren't known to have converged with their size. In the second layer, the highest level of some random cells is a tail state with little of Γ's weight, and their band itself lies lower. The line-up is the mean over two cuts of the alloy's cell, of which the first is shown. The check against measurements was made without the larger cells, so it doesn't test that step.", "definition": "A barrier is the step in energy that a carrier meets in passing from the first layer into the second, as the mean of the superlattice's two interfaces. For electrons it is the second layer's conduction edge less the first's, and for holes the first layer's valence edge less the second's.", "barriers_eV": {"HSE06": {"electrons": -0.333, "holes": 0.188}, "HSE06 with spin–orbit coupling": {"electrons": -0.333, "holes": 0.19}}, "alignment_as_calculated": "of type II, with electrons in the second layer and holes in the first, whose edges lie 2.70 eV apart, though its smaller barrier is near enough to zero for the method's error to change the type", "fields_along_0001_in_the_superlattices_layers_MV_per_cm": [0.1, -2.0], "first_layer": {"material": "GaN", "cell": "four atoms", "unstrained_a_by_Vegards_law_A": 3.182, "mean_strain_in_plane_percent": 1.45, "strain_along_growth_axis_percent": -0.68, "mean_tensile_stress_in_plane_GPa": 6.2, "mean_bond_lengths_A": {"Ga–N": 1.961}, "band_gap_eV": {"HSE06": 3.035, "HSE06 with spin–orbit coupling": 3.036}, "HSE06_valleys_above_conduction_edge_eV": {"Γ": [0.0], "U": [2.31, 2.31, 2.31], "M": [3.06, 3.06, 3.06], "K": [3.4]}, "r2SCAN_splitting_of_top_two_valence_bands_eV": 0.08, "structure_before_relaxing": {"cell_A": [[3.228, 0.0, 0.0], [-1.614, 2.796, 0.0], [0.0, 0.0, 5.137]], "symbols": ["Ga", "N", "Ga", "N"], "positions_A": [[0.0, 1.864, 1.284], [0.0, 1.864, 3.21], [1.614, 0.932, 3.852], [1.614, 0.932, 0.642]]}, "structure_after_relaxing": {"cell_A": [[3.228, 0.0, 0.0], [-1.614, 2.796, 0.0], [0.0, 0.0, 5.146]], "symbols": ["Ga", "N", "Ga", "N"], "positions_A": [[0.0, 1.864, 1.273], [0.0, 1.864, 3.229], [1.614, 0.932, 3.846], [1.614, 0.932, 0.657]]}}, "second_layer": {"material": "In0.375Al0.625N", "cell": "one special quasirandom structure of 32 atoms, and 12 random cells of 256 for its edges", "unstrained_a_by_Vegards_law_A": 3.267, "mean_strain_in_plane_percent": -1.19, "strain_along_growth_axis_percent": 1.2, "mean_tensile_stress_in_plane_GPa": -3.9, "mean_bond_lengths_A": {"Al–N": 1.914, "In–N": 2.109}, "band_gap_eV": {"HSE06": 2.889, "HSE06 with spin–orbit coupling": 2.892}, "standard_errors_of_the_random_cells_mean_eV": {"valence_edge": 0.025, "conduction_edge": 0.006, "gap": 0.029}, "small_cells_HSE06_valleys_above_its_own_conduction_edge_eV": {"Γ": [0.0], "U": [2.19, 2.17, 2.18], "K": [2.74], "M": [3.01, 3.0, 3.11]}, "small_cells_r2SCAN_splitting_of_top_two_valence_bands_by_strain_and_its_low_symmetry_eV": 0.026, "small_cells_own_highest_level_above_the_valence_edge_eV": 0.113, "structure_before_relaxing": {"cell_A": [[6.456, 0.0, 0.0], [-3.228, 5.591, 0.0], [0.0, 0.0, 10.574]], "symbols": ["In", "N", "Al", "N", "Al", "N", "In", "N", "Al", "N", "In", "N", "Al", "N", "Al", "N", "Al", "N", "Al", "N", "Al", "N", "In", "N", "Al", "N", "Al", "N", "In", "N", "In", "N"], "positions_A": [[0.0, 1.864, 1.322], [0.0, 1.864, 3.304], [1.614, 0.932, 3.965], [1.614, 0.932, 0.661], [0.0, 1.864, 6.609], [0.0, 1.864, 8.591], [1.614, 0.932, 9.252], [1.614, 0.932, 5.948], [-1.614, 4.659, 1.322], [-1.614, 4.659, 3.304], [0.0, 3.727, 3.965], [0.0, 3.727, 0.661], [-1.614, 4.659, 6.609], [-1.614, 4.659, 8.591], [0.0, 3.727, 9.252], [0.0, 3.727, 5.948], [3.228, 1.864, 1.322], [3.228, 1.864, 3.304], [4.842, 0.932, 3.965], [4.842, 0.932, 0.661], [3.228, 1.864, 6.609], [3.228, 1.864, 8.591], [4.842, 0.932, 9.252], [4.842, 0.932, 5.948], [1.614, 4.659, 1.322], [1.614, 4.659, 3.304], [3.228, 3.727, 3.965], [3.228, 3.727, 0.661], [1.614, 4.659, 6.609], [1.614, 4.659, 8.591], [3.228, 3.727, 9.252], [3.228, 3.727, 5.948]]}, "structure_after_relaxing": {"cell_A": [[6.456, 0.0, 0.0], [-3.228, 5.591, 0.0], [0.0, 0.0, 10.624]], "symbols": ["In", "N", "Al", "N", "Al", "N", "In", "N", "Al", "N", "In", "N", "Al", "N", "Al", "N", "Al", "N", "Al", "N", "Al", "N", "In", "N", "Al", "N", "Al", "N", "In", "N", "In", "N"], "positions_A": [[0.009, 1.874, 1.38], [0.013, 1.71, 3.485], [1.61, 0.905, 4.025], [1.759, 0.868, 0.772], [-0.014, 1.864, 6.58], [-0.011, 2.01, 8.507], [1.638, 0.934, 9.243], [1.613, 0.908, 5.959], [-1.61, 4.678, 1.377], [-1.727, 4.748, 3.264], [-0.014, 3.747, 3.997], [-0.026, 3.874, 0.621], [-1.614, 4.633, 6.585], [-1.511, 4.576, 8.482], [-0.032, 3.736, 9.261], [-0.114, 3.657, 6.081], [3.214, 1.845, 1.476], [3.216, 1.85, 3.393], [4.847, 0.927, 3.986], [4.69, 0.876, 0.834], [3.248, 1.876, 6.461], [3.229, 1.895, 8.316], [4.805, 0.971, 9.322], [4.855, 1.051, 5.882], [1.589, 4.669, 1.376], [1.728, 4.732, 3.289], [3.247, 3.743, 3.916], [3.225, 3.708, 0.918], [1.653, 4.649, 6.627], [1.502, 4.58, 8.731], [3.26, 3.692, 9.383], [3.369, 3.673, 5.823]]}}, "superlattice_before_relaxing": {"cell_A": [[6.456, 0.0, 0.0], [-3.228, 5.591, 0.0], [0.0, 0.0, 31.372]], "symbols": ["Ga", "N", "Ga", "N", "Ga", "N", "Ga", "N", "Ga", "N", "Ga", "N", "Ga", "N", "Ga", "N", "Ga", "N", "Ga", "N", "Ga", "N", "Ga", "N", "Ga", "N", "Ga", "N", "Ga", "N", "Ga", "N", "Ga", "N", "Ga", "N", "Ga", "N", "Ga", "N", "Ga", "N", "Ga", "N", "Ga", "N", "Ga", "N", "In", "N", "Al", "N", "Al", "N", "In", "N", "Al", "N", "In", "N", "Al", "N", "Al", "N", "Al", "N", "Al", "N", "Al", "N", "In", "N", "Al", "N", "Al", "N", "In", "N", "In", "N", "In", "N", "Al", "N", "Al", "N", "In", "N", "Al", "N", "Al", "N", "Al", "N", "Al", "N"], "positions_A": [[-0.0, 1.864, 1.273], [0.0, 1.864, 3.229], [1.614, 0.932, 3.846], [1.614, 0.932, 0.657], [-0.0, 1.864, 6.419], [0.0, 1.864, 8.375], [1.614, 0.932, 8.992], [1.614, 0.932, 5.802], [-0.0, 1.864, 11.564], [0.0, 1.864, 13.521], [1.614, 0.932, 14.137], [1.614, 0.932, 10.948], [-1.614, 4.659, 1.273], [-1.614, 4.659, 3.229], [-0.0, 3.727, 3.846], [-0.0, 3.727, 0.657], [-1.614, 4.659, 6.419], [-1.614, 4.659, 8.375], [-0.0, 3.727, 8.992], [-0.0, 3.727, 5.802], [-1.614, 4.659, 11.564], [-1.614, 4.659, 13.521], [-0.0, 3.727, 14.137], [-0.0, 3.727, 10.948], [3.228, 1.864, 1.273], [3.228, 1.864, 3.229], [4.842, 0.932, 3.846], [4.842, 0.932, 0.657], [3.228, 1.864, 6.419], [3.228, 1.864, 8.375], [4.842, 0.932, 8.992], [4.842, 0.932, 5.802], [3.228, 1.864, 11.564], [3.228, 1.864, 13.521], [4.842, 0.932, 14.137], [4.842, 0.932, 10.948], [1.614, 4.659, 1.273], [1.614, 4.659, 3.229], [3.228, 3.727, 3.846], [3.228, 3.727, 0.657], [1.614, 4.659, 6.419], [1.614, 4.659, 8.375], [3.228, 3.727, 8.992], [3.228, 3.727, 5.802], [1.614, 4.659, 11.564], [1.614, 4.659, 13.521], [3.228, 3.727, 14.137], [3.228, 3.727, 10.948], [0.009, 1.874, 16.817], [0.013, 1.71, 18.922], [1.61, 0.905, 19.462], [1.759, 0.868, 16.208], [-0.014, 1.864, 22.017], [-0.011, 2.01, 23.944], [1.638, 0.934, 24.68], [1.613, 0.908, 21.396], [-1.61, 4.678, 16.814], [-1.727, 4.748, 18.701], [-0.014, 3.747, 19.434], [-0.026, 3.874, 16.058], [-1.614, 4.633, 22.022], [-1.511, 4.576, 23.919], [-0.032, 3.736, 24.698], [-0.114, 3.657, 21.518], [3.214, 1.845, 16.913], [3.216, 1.85, 18.83], [4.847, 0.927, 19.423], [4.69, 0.876, 16.271], [3.248, 1.876, 21.898], [3.229, 1.895, 23.753], [4.805, 0.971, 24.759], [4.855, 1.051, 21.319], [1.589, 4.669, 16.813], [1.728, 4.732, 18.726], [3.247, 3.743, 19.353], [3.225, 3.708, 16.355], [1.653, 4.649, 22.064], [1.502, 4.58, 24.168], [3.26, 3.692, 24.819], [3.369, 3.673, 21.26], [0.009, 1.874, 27.441], [0.013, 1.71, 29.546], [1.61, 0.905, 30.086], [1.759, 0.868, 26.832], [-1.61, 4.678, 27.438], [-1.727, 4.748, 29.324], [-0.014, 3.747, 30.058], [-0.026, 3.874, 26.682], [3.214, 1.845, 27.537], [3.216, 1.85, 29.454], [4.847, 0.927, 30.047], [4.69, 0.876, 26.895], [1.589, 4.669, 27.436], [1.728, 4.732, 29.35], [3.247, 3.743, 29.976], [3.225, 3.708, 26.979]]}, "superlattice_after_relaxing": {"cell_A": [[6.456, 0.0, 0.0], [-3.228, 5.591, 0.0], [0.0, 0.0, 31.372]], "symbols": ["Ga", "N", "Ga", "N", "Ga", "N", "Ga", "N", "Ga", "N", "Ga", "N", "Ga", "N", "Ga", "N", "Ga", "N", "Ga", "N", "Ga", "N", "Ga", "N", "Ga", "N", "Ga", "N", "Ga", "N", "Ga", "N", "Ga", "N", "Ga", "N", "Ga", "N", "Ga", "N", "Ga", "N", "Ga", "N", "Ga", "N", "Ga", "N", "In", "N", "Al", "N", "Al", "N", "In", "N", "Al", "N", "In", "N", "Al", "N", "Al", "N", "Al", "N", "Al", "N", "Al", "N", "In", "N", "Al", "N", "Al", "N", "In", "N", "In", "N", "In", "N", "Al", "N", "Al", "N", "In", "N", "Al", "N", "Al", "N", "Al", "N", "Al", "N"], "positions_A": [[-0.017, 1.815, 1.271], [-0.013, 1.834, 3.235], [1.605, 0.923, 3.862], [1.608, 0.903, 0.593], [-0.006, 1.857, 6.441], [-0.0, 1.86, 8.405], [1.611, 0.928, 9.034], [1.611, 0.925, 5.823], [0.005, 1.867, 11.64], [0.009, 1.872, 13.624], [1.653, 0.927, 14.189], [1.615, 0.933, 11.0], [-1.656, 4.652, 1.295], [-1.643, 4.651, 3.248], [-0.014, 3.711, 3.835], [-0.017, 3.714, 0.824], [-1.616, 4.65, 6.442], [-1.612, 4.656, 8.406], [0.0, 3.722, 9.033], [-0.007, 3.717, 5.807], [-1.612, 4.656, 11.614], [-1.61, 4.656, 13.575], [0.012, 3.76, 14.22], [0.006, 3.725, 10.998], [3.212, 1.854, 1.231], [3.216, 1.855, 3.208], [4.827, 0.922, 3.863], [4.814, 0.902, 0.587], [3.222, 1.853, 6.455], [3.228, 1.857, 8.415], [4.846, 0.928, 9.033], [4.832, 0.925, 5.823], [3.235, 1.871, 11.603], [3.24, 1.88, 13.555], [4.824, 0.926, 14.198], [4.852, 0.933, 10.998], [1.624, 4.653, 1.294], [1.616, 4.651, 3.248], [3.215, 3.71, 3.874], [3.211, 3.722, 0.548], [1.604, 4.65, 6.442], [1.611, 4.656, 8.406], [3.228, 3.726, 9.024], [3.221, 3.714, 5.831], [1.624, 4.657, 11.614], [1.631, 4.657, 13.574], [3.238, 3.726, 14.227], [3.233, 3.731, 10.982], [0.022, 1.849, 16.768], [0.028, 1.724, 18.883], [1.627, 0.922, 19.411], [1.774, 0.871, 16.13], [-0.002, 1.878, 21.975], [-0.004, 2.017, 23.912], [1.638, 0.94, 24.668], [1.627, 0.921, 21.355], [-1.606, 4.694, 16.77], [-1.724, 4.764, 18.66], [0.005, 3.766, 19.367], [0.019, 3.89, 16.192], [-1.601, 4.644, 21.982], [-1.507, 4.587, 23.888], [-0.031, 3.742, 24.669], [-0.104, 3.669, 21.467], [3.241, 1.855, 16.806], [3.24, 1.866, 18.752], [4.866, 0.947, 19.388], [4.717, 0.869, 16.146], [3.256, 1.884, 21.874], [3.229, 1.9, 23.734], [4.812, 0.979, 24.733], [4.862, 1.064, 21.288], [1.642, 4.69, 16.788], [1.765, 4.756, 18.698], [3.267, 3.752, 19.32], [3.243, 3.727, 16.216], [1.66, 4.659, 22.028], [1.504, 4.588, 24.141], [3.264, 3.703, 24.792], [3.379, 3.678, 21.231], [-0.011, 1.882, 27.445], [-0.018, 1.712, 29.562], [1.598, 0.906, 30.055], [1.74, 0.869, 26.836], [-1.625, 4.674, 27.434], [-1.747, 4.731, 29.336], [-0.021, 3.751, 30.089], [-0.042, 3.875, 26.664], [3.205, 1.85, 27.522], [3.204, 1.853, 29.445], [4.818, 0.902, 30.044], [4.678, 0.88, 26.876], [1.574, 4.669, 27.412], [1.703, 4.724, 29.323], [3.206, 3.742, 29.982], [3.213, 3.71, 26.958]]}, "run_times": ["r²SCAN+rVV10 relaxation of the 32-atom cell in our DFT code (32 atoms): 10 s on 16 vCPUs (AMD EPYC).", "HSE06 levels of the 32-atom cell in our DFT code (32 atoms): 32 s on 16 vCPUs (Intel Xeon).", "r²SCAN+rVV10 relaxation of a random cell of 256 atoms in our DFT code, 12 runs (256 atoms): 114 to 511 s each on 32 vCPUs (AMD EPYC, Intel Xeon).", "HSE06 levels of a random cell of 256 atoms in our DFT code, 6 runs (256 atoms): 87 to 468 s each on 32 vCPUs (AMD EPYC, Intel Xeon).", "HSE06 levels of a random cell of 256 atoms in our DFT code, 6 runs (256 atoms): 12 to 25 s each on one H100."]}